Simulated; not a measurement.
{"series": "Ions by the loss of X from Cu(CNMe)X, in the gas", "what_changes": "the ligand X", "about": "These values are gathered from the members' own records, and the series may have further members that aren't given here. A pair of members is compared in the methods that have both. The methods disagree on it if two put it in opposite orders, each by more than any stated margin, and it's otherwise too close to tell if one is within that margin. Signs are counted likewise. A percentage is null where the mean size is within the margin. Agreement between methods doesn't show that they're right.", "quantities": [{"quantity": "the threshold at 0 K of dissociative attachment, with the electron on what is lost, in eV", "methods_and_checks": ["A threshold is the least energy that an electron has to bring for the parts at rest, with no barrier or resonance calculated, and a negative one means that the step gives out energy. Single points in PySCF, in a triple-zeta basis with diffuse functions (quadruple zeta for CCSD(T)), on ωB97X-D3(BJ) structures, with a shared spin–orbit shift and, unless the value is vertical, zero-point energy. A member may never have been made. Each ion has the lowest form that any start reached. Other isomers weren't searched for, and may lie lower. Thresholds of attachment aren't checked against measurements."], "members": [{"member": "e⁻ + CuCp(CNMe) → Cu(CNMe) + Cp⁻ (X = Cp)", "ωB97M-V": 1.95, "PBE0-D3(BJ)": 1.93, "r²SCAN-D4": 2.1, "B2GP-PLYP-D3(BJ)": 2.11}, {"member": "e⁻ + CuCl(CNMe) → Cu(CNMe) + Cl⁻ (X = Cl)", "ωB97M-V": 1.68, "PBE0-D3(BJ)": 1.67, "r²SCAN-D4": 1.73, "B2GP-PLYP-D3(BJ)": 1.78, "CCSD(T)": 1.82}, {"member": "e⁻ + Cu(acac)(CNMe) → Cu(CNMe) + acac⁻ (X = acac, acetylacetonato)", "ωB97M-V": 1.7, "PBE0-D3(BJ)": 1.66, "r²SCAN-D4": 1.83, "B2GP-PLYP-D3(BJ)": 1.86}, {"member": "e⁻ + Cu(nacnac)(CNMe) → Cu(CNMe) + nacnac⁻ (X = nacnac, N,N'-dimethyl-2,4-pentanediiminato)", "ωB97M-V": 2.51, "PBE0-D3(BJ)": 2.55, "r²SCAN-D4": 2.74, "B2GP-PLYP-D3(BJ)": 2.84}], "agreement": {"margin": 0.05, "all methods": {"on_each_member's_sign": {"agree": 4, "disagree": 0}, "on_each_pair's_order": {"agree": 5, "disagree": 0, "too_close_to_tell": 1}}, "PBE0-D3(BJ) against ωB97M-V": {"on_each_member's_sign": {"agree": 4, "disagree": 0}, "on_each_pair's_order": {"agree": 5, "disagree": 0, "too_close_to_tell": 1}, "mean_difference": -0.0075, "mean_absolute_difference_as_percent_of_the_mean_size": 1.4, "mean_absolute_difference_in_changes_between_members_as_percent_of_their_mean_size": 9.1}, "r²SCAN-D4 against ωB97M-V": {"on_each_member's_sign": {"agree": 4, "disagree": 0}, "on_each_pair's_order": {"agree": 5, "disagree": 0, "too_close_to_tell": 1}, "mean_difference": 0.14, "mean_absolute_difference_as_percent_of_the_mean_size": 7.1, "mean_absolute_difference_in_changes_between_members_as_percent_of_their_mean_size": 20.4}, "B2GP-PLYP-D3(BJ) against ωB97M-V": {"on_each_member's_sign": {"agree": 4, "disagree": 0}, "on_each_pair's_order": {"agree": 5, "disagree": 0, "too_close_to_tell": 1}, "mean_difference": 0.188, "mean_absolute_difference_as_percent_of_the_mean_size": 9.6, "mean_absolute_difference_in_changes_between_members_as_percent_of_their_mean_size": 25.2}}}, {"quantity": "the threshold at 0 K of dissociative ionisation, in eV", "methods_and_checks": ["A threshold is the least energy that an electron has to bring for the parts at rest, with no barrier or resonance calculated, and a negative one means that the step gives out energy. Single points in PySCF, in a triple-zeta basis with diffuse functions (quadruple zeta for CCSD(T)), on ωB97X-D3(BJ) structures, with a shared spin–orbit shift and, unless the value is vertical, zero-point energy. A member may never have been made. Each ion has the lowest form that any start reached. Other isomers weren't searched for, and may lie lower. The check that follows covers only the members that are marked as within it. On 16 measured thresholds of dissociative ionisation (of halomethanes, three hydrides and three carbonyls), ωB97M-V is off by a mean of 0.25 eV (2.1%), which passes the limit of 3% that was set beforehand, as do its trends."], "members": [{"member": "e⁻ + CuCp(CNMe) → Cu(CNMe)⁺ + Cp + 2 e⁻ (X = Cp)", "ωB97M-V": 9.07, "PBE0-D3(BJ)": 9.17, "r²SCAN-D4": 9.61, "B2GP-PLYP-D3(BJ)": 9.38}, {"member": "e⁻ + CuCl(CNMe) → Cu(CNMe)⁺ + Cl + 2 e⁻ (X = Cl)", "ωB97M-V": 10.6, "PBE0-D3(BJ)": 10.7, "r²SCAN-D4": 11.12, "B2GP-PLYP-D3(BJ)": 10.72, "CCSD(T)": 10.74}, {"member": "e⁻ + Cu(acac)(CNMe) → Cu(CNMe)⁺ + acac + 2 e⁻ (X = acac, acetylacetonato)", "ωB97M-V": 9.76, "PBE0-D3(BJ)": 9.86, "r²SCAN-D4": 10.36, "B2GP-PLYP-D3(BJ)": 10.1}, {"member": "e⁻ + Cu(nacnac)(CNMe) → Cu(CNMe)⁺ + nacnac + 2 e⁻ (X = nacnac, N,N'-dimethyl-2,4-pentanediiminato)", "note": "In the reference determinant of B2GP-PLYP-D3(BJ), nacnac is a mixture of spins (⟨S²⟩ is 0.94, against 0.75 for a pure doublet), which makes B2GP-PLYP-D3(BJ) less sure.", "ωB97M-V": 9.55, "PBE0-D3(BJ)": 9.71, "r²SCAN-D4": 10.22, "B2GP-PLYP-D3(BJ)": 10.12}], "agreement": {"margin": 0.05, "all methods": {"on_each_member's_sign": {"agree": 4, "disagree": 0}, "on_each_pair's_order": {"agree": 5, "disagree": 0, "too_close_to_tell": 1}}, "PBE0-D3(BJ) against ωB97M-V": {"on_each_member's_sign": {"agree": 4, "disagree": 0}, "on_each_pair's_order": {"agree": 6, "disagree": 0}, "mean_difference": 0.115, "mean_absolute_difference_as_percent_of_the_mean_size": 1.2, "mean_absolute_difference_in_changes_between_members_as_percent_of_their_mean_size": 3.8}, "r²SCAN-D4 against ωB97M-V": {"on_each_member's_sign": {"agree": 4, "disagree": 0}, "on_each_pair's_order": {"agree": 6, "disagree": 0}, "mean_difference": 0.582, "mean_absolute_difference_as_percent_of_the_mean_size": 6.0, "mean_absolute_difference_in_changes_between_members_as_percent_of_their_mean_size": 10.6}, "B2GP-PLYP-D3(BJ) against ωB97M-V": {"on_each_member's_sign": {"agree": 4, "disagree": 0}, "on_each_pair's_order": {"agree": 5, "disagree": 0, "too_close_to_tell": 1}, "mean_difference": 0.335, "mean_absolute_difference_as_percent_of_the_mean_size": 3.4, "mean_absolute_difference_in_changes_between_members_as_percent_of_their_mean_size": 28.7}}}, {"quantity": "the threshold at 0 K of dissociative attachment, with the electron on what remains, in eV", "methods_and_checks": ["A threshold is the least energy that an electron has to bring for the parts at rest, with no barrier or resonance calculated, and a negative one means that the step gives out energy. Single points in PySCF, in a triple-zeta basis with diffuse functions (quadruple zeta for CCSD(T)), on ωB97X-D3(BJ) structures, with a shared spin–orbit shift and, unless the value is vertical, zero-point energy. A member may never have been made. Each ion has the lowest form that any start reached. Other isomers weren't searched for, and may lie lower. Thresholds of attachment aren't checked against measurements."], "members": [{"member": "e⁻ + CuCp(CNMe) → Cu(CNMe)⁻ (as loosely held pieces) + Cp (X = Cp)", "note": "Cu(CNMe)⁻ has 1 stretched or broken Cu–C bond (6.15 Å). Without the long bond, its pieces are Cu (Hirshfeld charge -0.84) and C2H3N (Hirshfeld charge -0.16). So this value isn't comparable with an intact ion's.", "ωB97M-V": 2.84, "PBE0-D3(BJ)": 2.86, "r²SCAN-D4": 3.2, "B2GP-PLYP-D3(BJ)": 3.2}, {"member": "e⁻ + CuCl(CNMe) → Cu(CNMe)⁻ (as loosely held pieces) + Cl (X = Cl)", "note": "Cu(CNMe)⁻ has 1 stretched or broken Cu–C bond (6.15 Å). Without the long bond, its pieces are Cu (Hirshfeld charge -0.84) and C2H3N (Hirshfeld charge -0.16). So this value isn't comparable with an intact ion's.", "ωB97M-V": 4.37, "PBE0-D3(BJ)": 4.38, "r²SCAN-D4": 4.71, "B2GP-PLYP-D3(BJ)": 4.53, "CCSD(T)": 4.44}, {"member": "e⁻ + Cu(acac)(CNMe) → Cu(CNMe)⁻ (as loosely held pieces) + acac (X = acac, acetylacetonato)", "note": "Cu(CNMe)⁻ has 1 stretched or broken Cu–C bond (6.15 Å). Without the long bond, its pieces are Cu (Hirshfeld charge -0.84) and C2H3N (Hirshfeld charge -0.16). So this value isn't comparable with an intact ion's.", "ωB97M-V": 3.53, "PBE0-D3(BJ)": 3.54, "r²SCAN-D4": 3.95, "B2GP-PLYP-D3(BJ)": 3.92}, {"member": "e⁻ + Cu(nacnac)(CNMe) → Cu(CNMe)⁻ (as loosely held pieces) + nacnac (X = nacnac, N,N'-dimethyl-2,4-pentanediiminato)", "note": "Cu(CNMe)⁻ has 1 stretched or broken Cu–C bond (6.15 Å). Without the long bond, its pieces are Cu (Hirshfeld charge -0.84) and C2H3N (Hirshfeld charge -0.16). So this value isn't comparable with an intact ion's. In the reference determinant of B2GP-PLYP-D3(BJ), nacnac is a mixture of spins (⟨S²⟩ is 0.94, against 0.75 for a pure doublet), which makes B2GP-PLYP-D3(BJ) less sure.", "ωB97M-V": 3.32, "PBE0-D3(BJ)": 3.39, "r²SCAN-D4": 3.81, "B2GP-PLYP-D3(BJ)": 3.93}], "agreement": {"margin": 0.05, "all methods": {"on_each_member's_sign": {"agree": 4, "disagree": 0}, "on_each_pair's_order": {"agree": 5, "disagree": 0, "too_close_to_tell": 1}}, "PBE0-D3(BJ) against ωB97M-V": {"on_each_member's_sign": {"agree": 4, "disagree": 0}, "on_each_pair's_order": {"agree": 6, "disagree": 0}, "mean_difference": 0.0275, "mean_absolute_difference_as_percent_of_the_mean_size": 0.8, "mean_absolute_difference_in_changes_between_members_as_percent_of_their_mean_size": 4.0}, "r²SCAN-D4 against ωB97M-V": {"on_each_member's_sign": {"agree": 4, "disagree": 0}, "on_each_pair's_order": {"agree": 6, "disagree": 0}, "mean_difference": 0.403, "mean_absolute_difference_as_percent_of_the_mean_size": 11.5, "mean_absolute_difference_in_changes_between_members_as_percent_of_their_mean_size": 10.6}, "B2GP-PLYP-D3(BJ) against ωB97M-V": {"on_each_member's_sign": {"agree": 4, "disagree": 0}, "on_each_pair's_order": {"agree": 5, "disagree": 0, "too_close_to_tell": 1}, "mean_difference": 0.38, "mean_absolute_difference_as_percent_of_the_mean_size": 10.8, "mean_absolute_difference_in_changes_between_members_as_percent_of_their_mean_size": 28.8}}}]}